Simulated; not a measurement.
{"formula": "BiVO4", "space_group": "I4_1/amd", "property": "relaxed structure and ground state", "method": {"name": "revPBE", "program": "dft", "in_general": "The crystal is relaxed with density functional theory in a plane-wave PAW code, using revPBE, a GGA functional, with spin. DFT starts from a learned potential's guess (PET-MAD or PET-OMat) where that lies near the starting structure, and from the starting structure too where the guess goes far. A few collinear magnetic orders are tried wherever a moment survives, and the relaxation keeps the starting symmetry unless such an order lowers it. All this is at 0 K, for perfectly ordered crystals, without zero-point energy, spin–orbit coupling, a Hubbard U or long-range dispersion forces.", "caveats": ["Spin–orbit coupling, which is left out, may narrow this gap. In our tests on 266 insulators with bismuth, pooled over methods from PBE and r²SCAN to hybrids and G₀W₀, it took 0.45 eV off the gap in the median, and up to 1.7."]}, "values": {"volume_Å3_per_atom": 15.09, "density_g_per_cm3": 5.94, "formation_energy_eV_per_atom": -1.854, "band_gap_eV": 2.79, "least_direct_gap_eV": 2.79, "magnetic_order": "none"}, "structure": {"origin_choice": 2, "cell": {"a": 7.468, "c": 6.496}, "sites": [["Bi", "4a", 0, 0.75, 0.125], ["V", "4b", 0, 0.25, 0.375], ["O", "16h", 0, 0.0705, 0.2061]], "relaxed_in": "revPBE", "starting_structure": "a measured one from the Crystallography Open Database", "before_relaxation": {"space_group": "I4_1/amd", "origin_choice": 2, "cell": {"a": 7.303, "c": 6.584}, "sites": [["Bi", "4a", 0, 0.75, 0.125], ["V", "4b", 0, 0.25, 0.375], ["O", "16h", 0, 0.072, 0.208]]}}, "measured": ["Measured at an unlisted temperature: a = 7.303 Å and c = 6.584 Å (Neues Jahrbuch für Mineralogie, Monatshefte, page 151, 1981; COD 9011741). The relaxed volume is 3.2% larger. In the measured cell, the relaxed fractional coordinates put every atom within 0.02 Å of its measured place."], "notes_on_the_results": {"notes": ["Relaxed BiVO₄: space group I4_1/amd, 12 atoms in the primitive cell, 15.09 Å³ per atom, 5.94 g/cm³", "Neighbours: Bi has 8 O (4 at 2.45 and 4 at 2.53 Å) [distorted BiO₈ triangular dodecahedron]. V has 4 O at 1.73 Å [VO₄ tetrahedron, angles 101 to 114°]. O has 1 V at 1.73 Å and 2 Bi at 2.45 and 2.53 Å. The shortest Bi–V distance is 3.25 Å.", "Formation energy: −1.854 eV per atom, from rhombohedral Bi (space group R-3m), bcc V (space group Im-3m) and O₂ molecules.", "Magnetism: no moments survive from a start with parallel spins.", "Band gap (revPBE): 2.79 eV, direct, at a point near k = (0.04, 0, 0.65). Spin–orbit coupling, which is left out, may narrow this gap. In our tests on 266 insulators with bismuth, pooled over methods from PBE and r²SCAN to hybrids and G₀W₀, it took 0.45 eV off the gap in the median, and up to 1.7. Here k is in the reciprocal axes of the conventional cell."]}, "run_times": {"this_calculation": ["revPBE single point, 2 runs (12 atoms): 7 s (6×6×6 k-mesh) and 8 s (4×4×4 k-mesh, spin-polarised) on 4 vCPUs (AMD EPYC).", "revPBE relaxation (12 atoms, 4×4×4 k-mesh, 7 steps): 12 s on 4 vCPUs (Intel Xeon).", "revPBE single point with band energies, 3 runs (12 atoms, 45 k-points): from 6 s (bands at 17 k-points) to 17 s (bands at 61 k-points) on 4 vCPUs, summing to 30 s.", "Together these used 3.8 vCPU-minutes."]}}